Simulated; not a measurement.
{"formula": "C9H8O4S", "space_group": "P-1", "property": "point defect", "of": {"defect": "C vacancy", "site": ["C", "2i", 0.3555, 0.9956, 0.6797]}, "method": {"name": "r²SCAN+rVV10 supercell at one k-point, searched from several starting structures in PBEsol, corrected for its size, and set against HSE06's band edges", "program": "VASP 6.6.1, with our DFT code for the band edges and the permittivity, and pydefect 0.10.1 for the correction"}, "notes": ["The remaining notes are on the crystal's structure and ground state.", "In a crystal of molecules, the gap in r²SCAN+rVV10 was typically 35 to 45% narrower than by G₀W₀ in our tests."], "caution": "Some of these results are doubtful; see the notes after them.", "values": {"host_band_gap_eV": 3.33, "stable_charges": null, "transition_levels": [{"charges": "0/-2", "above_valence_band_eV": null, "below_conduction_band_eV": null}], "formation_energy_with_fermi_level_at_valence_band_top_eV": {"0": 3.46, "-2": 5.95}, "formation_energy_with_fermi_level_in_mid_gap_eV": null, "growth_for_these_energies": {"chemical_potentials_from_elements_at_0_K_eV": {"C": 0.0}, "in_equilibrium_with": ["the phases into which the crystal would decompose, in its place", "elemental C", "solid H₂O from the Materials Project", "solid CO₂ from the Materials Project"]}}, "structure": {"cell": {"a": 4.93, "b": 9.193, "c": 10.487, "alpha": 69.69, "beta": 80.23, "gamma": 78.25}, "sites": [["C", "2i", 0.0872, 0.4215, 0.276], ["C", "2i", 0.0892, 0.2974, 0.7901], ["C", "2i", 0.0874, 0.7147, 0.2957], ["C", "2i", 0.0865, 0.4475, 0.8001], ["C", "2i", 0.2469, 0.9794, 0.8264], ["C", "2i", 0.2593, 0.4361, 0.3607], ["C", "2i", 0.2587, 0.584, 0.369], ["C", "2i", 0.2612, 0.4692, 0.8898], ["C", "2i", 0.3555, 0.9956, 0.6797], ["H", "2i", 0.0314, 0.9586, 0.8485], ["H", "2i", 0.0823, 0.3081, 0.2672], ["H", "2i", 0.102, 0.8265, 0.3043], ["H", "2i", 0.3718, 0.8754, 0.8904], ["H", "2i", 0.3023, 0.9407, 0.5266], ["H", "2i", 0.3931, 0.3339, 0.4188], ["H", "2i", 0.3944, 0.6006, 0.4322], ["H", "2i", 0.3697, 0.6166, 0.9539], ["O", "2i", 0.2136, 0.933, 0.6228], ["O", "2i", 0.2356, 0.6136, 0.8922], ["O", "2i", 0.4204, 0.3594, 0.9597], ["O", "2i", 0.4394, 0.9419, 0.3789], ["S", "2i", 0.307, 0.1321, 0.884]], "relaxed_in": "r²SCAN+rVV10", "starting_structure": "a measured one from the Crystallography Open Database"}, "ground_state": {"method": "r²SCAN+rVV10", "program": "our DFT code", "energy_above_hull_meV_per_atom": 179, "magnetic_order": "none"}, "notes_on_the_results": {"notes": ["Charges from +2 to −2 were calculated, in a supercell of 88 atoms whose images lie 9.5 Å apart. There, at one mean-value k-point, away from Γ, VASP relaxed 16 defect structures with PBEsol, and then, with r²SCAN+rVV10, the best at each charge that the defect held. A relaxation stops, often at its first step in the second functional, once it is predicted to gain under 4 meV more in the first or 8 meV in the second, and that gain is counted. One that runs out of steps may have up to 50 meV left. The size correction (after Kumagai and Oba) uses a static permittivity of 2.8 to 4.5 by axis. Of the nine sites that C has, only three were calculated.", "Aligned by the mean electrostatic potential, HSE06's valence-band top lies 0.36 eV below r²SCAN+rVV10's, and its conduction-band bottom 0.39 eV above r²SCAN+rVV10's, whose gap is 2.59 eV with the supercell's settings. Unless it is said below, a deep level stays put while those edges move, so its depth changes by that edge's shift.", "The level (0/−2) is where those two charges cross, but the charge −1 may be stable between them, since no state was found that holds its hole, but with a calculated band mass of 2.4 free-electron masses that would be bound too tightly for a hydrogen-like model. The charge of 0 may not be stable at all, since the state at a charge of −1 may lie lower.", "At a charge of 0, one O atom nearby moves 1.2 Å, into the empty site, and then has 1 C at 1.44 Å and 1 O at 1.48 Å. At a charge of −2, one H atom nearby moves 1.4 Å towards the site, and then has 1 C at 1.09 Å, while 2 other H atoms move 1.1 to 1.2 Å towards the site, and 4 atoms have between them formed 1 H–O bond of 0.99 Å and 1 C–O bond of 1.40 Å.", "By these energies the crystal can't form from H₂ and O₂ at 1000 K and 1 bar (−0.71 eV for H and −1.10 eV for O), so, of the growths that its competing phases allow, the one that needs the least of those gases is taken, whether or not it is the best. These energies put the crystal 179 meV per atom above its competing phases of other formulas, so it is taken as level with them, which narrows the chemical potentials' range or fixes them.", "It didn't settle on every site, so a lower one may have been missed.", "Where this defect's charge is −2, an atom has left its site, or a carrier lies some way off, so the defect has no clear centre. The size correction's point charge is then put at whichever of several places, among the defect's parts, makes the correction largest. One point charge describes so extended a defect only roughly, so that energy and its levels are less sure.", "These further numbers aren't settled. With a calculated band mass of 2.4 free-electron masses, a hydrogen-like model would bind the hole at a charge of −1 by roughly 10 eV, though it doesn't hold for so tight an orbit.", "A separate search, for the crystal's doping limits, found this defect lower, with a formation energy at the valence-band top of 3.74 eV at a charge of −1, though perhaps on another site. So a stable charge or a level may be missing or wrong here.", "With the Fermi level less than 0.36 eV below the conduction-band bottom its energy is below zero, so it would form until it had pushed the Fermi level back. No growth is in equilibrium with so unstable a crystal. Its own atoms' chemical potentials are on average 0.18 eV higher than those that are used, and one element's may be many times that, which would shift the formation energies, but not the levels.", "The size correction reaches 2.4 eV, so the energy at a charge of −2 is less sure. Only the nearest neighbours are listed, so longer bonds may be left out. HSE06 often makes so wide a gap too narrow, by a few tenths of an eV or, in the widest, by over 2 eV, so levels may lie further from one edge or both than is given, and one just inside the true gap may be missed. The edges' error also passes into the formation energies of charged states, and of those with a shallow or localised carrier.", "At one or more charges, the potentials at the distant atoms, on which the correction for the supercell's size is aligned, disagree among themselves. So that correction is unusually uncertain there, and the values that it's likeliest to spoil aren't given.", "At some charges this defect may have a lower structure than the one that is described here, on this site or another. So the values that this is likeliest to change aren't given, and the others are for the structures that were found.", "The remaining notes are on the crystal's structure and ground state.", "Its volume ends 7% smaller than in the measured structure from which it began. The calculation leaves out thermal and zero-point expansion."], "on_the_method": {"known_error": "This sort of defect wasn't checked systematically, but donors' levels deeper than 0.1 eV were 0.4 eV from measured ones on average, and anion vacancies' 0.6 eV; formation energies were 0.5 eV off for Schottky and Frenkel pairs, nearly all in halides, and a like calculation of neutral oxygen vacancies was 0.8 eV off."}}, "run_times": {"this_property": ["Our DFT code, r²SCAN single point, 2 runs (44 atoms): 6 s (24 k-points) and 16 s (96 k-points) on 16 vCPUs (AMD EPYC).", "Our DFT code, r²SCAN single point with band energies, 4 runs (44 atoms): from 10 s (54 k-points, bands at 4 k-points) to 16 s (24 k-points, bands at 46 k-points) on 16 vCPUs, summing to 53 s.", "Our DFT code, HSE06 single point with band energies (44 atoms, 30 k-points, bands at 2 k-points): 2.8 min on 32 vCPUs (Intel Xeon).", "Our DFT code, r²SCAN DFPT Γ-point phonons, permittivity and Born charges with their ground state (44 atoms, 36 k-points, further k-points of its own for the field's response): 2.4 min on 16 vCPUs (Intel Xeon).", "pydefect, finite-size charge corrections, 13 runs: 3 to 4 s each on 4 vCPUs, summing to 40 s.", "Its runs, timed or not, include those on the perfect crystal, and any on an element, but not those behind its hull of competing phases."]}}